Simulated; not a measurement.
{"material": "amorphous SiO₂/largely crystalline HfO₂ with an oxide layer of 50% Ge and 50% Sr, at 3.6×10¹⁴ cations/cm²", "family": "thinner and thicker dipole layers between amorphous silica and largely crystalline hafnia", "design": {"dopant": "Sr", "codopant": "Ge", "share": 50, "cations": 4}, "added_cations_1e14_per_cm2": {"Ge": 1.81, "Sr": 1.81}, "method": "Learned potentials made this structure. NEP89 quenched the two films, and PET-MAD relaxed them, and then, with every mass set to 25 u, melted the middle of the stack at 5000 K, held it at 3200 K for 4.5 ps, cooled it to 1400 K in 9 ps and then to 100 K, and relaxed it. r²SCAN at 500 eV (PAW, Γ point, dipole correction) then relaxed it for up to 12 steps, towards 0.12 eV/Å. Atoms tagged 0 stayed where the potentials put them, and those tagged 2 moved as one body. The undoped stacks' and crystalline oxides' values were calculated beforehand in the DFT code, with the same PAW files. A threshold shift is the vacuum step of a blank, which is the same stack with a layer of HfO₂, less this stack's. The blank's layer has as many cations as this one. What HSE06 adds to the blank is taken from a blank with eight. No cell was tested for whether bonds still join the silica to the hafnia.", "check_against_measurements": "At this dose the method failed its check. With La, Al and Y, mean shifts from the blank were 0.165 V off, where predicting no shift gives 0.166, though the three came out in the measured order. From the stack with no layer, which wasn't the check's zero, they were 0.05 V off. The measured values were interpolated or scaled from other doses, and the other elements and quantities are unchecked at this one. No measured shift was compared for Ge. Measured with Sr alone, in other stacks: the most negative of five caps of unknown dose (Kirsch et al., Applied Physics Letters, 2008), whose shifts were 0.25 to 0.6 V in size (Sivasubramani et al., VLSI Symposium 2007).", "limits": "There is no silicon channel, gate metal or fixed charge, and the layer was put at the interface by hand. The potentials have no explicit long-range electrostatics. PET-MAD's energies favour large dipoles more than r²SCAN's do, so it probably exaggerates differences between layers. The slab's free faces can set its gap. The melt's height is fixed by an assumed volume for each oxide, which the added thickness mostly repeats.", "note": "This is one small glass. Its step scatters from glass to glass by 0.6 to 1.2 V, depending on the layer, so only the mean of many is a prediction. A state's shares are as the DFT code divides it among the atoms, and another division would give other shares.", "zero_of_the_shifts": "The blank only adds HfO₂ to HfO₂, which should shift nothing, yet its vacuum step lies 0.21 ± 0.05 V from that of the stack with no layer, for an unknown cause. So the zero of these shifts is unsure by about that much, and those from the blank were mostly more negative than the measured ones.", "threshold_shift_of_all_cells_V": {"mean": -0.44, "standard_error": 0.072, "cells": 128, "mean_from_the_stack_with_no_layer": -0.226}, "r2SCAN": {"vacuum_step_hafnia_less_silica_eV": -1.867, "slab_gap_eV": 3.731, "highest_filled_state_shares": {"O": 0.94, "Si": 0.05, "Hf": 0.0, "Ge": 0.0, "Sr": 0.01}, "lowest_empty_state_shares": {"O": 0.4, "Si": 0.0, "Hf": 0.59, "Ge": 0.01, "Sr": 0.01}, "threshold_shift_V": 0.015, "largest_force_left_eV_per_angstrom": 0.049, "dopants": {"Ge": {"effective_coordination_number": 3.95, "oxygen_bond_angstrom": 1.764, "share_of_its_oxygens_on_Si": 0.38, "share_of_its_oxygens_on_Hf": 0.5}, "Sr": {"effective_coordination_number": 4.73, "oxygen_bond_angstrom": 2.593, "share_of_its_oxygens_on_Si": 0.33, "share_of_its_oxygens_on_Hf": 0.67}}, "Si_O_Si_bridges": 44, "oxygens_on_one_Si": 8, "O_O_bonds": 0}, "structure_from_the_learned_potentials": {"cell_angstrom": [10.5, 10.5, 28.0], "elements": "O O O O Si O Si O O O O O Si O O Si Si Si O Si Si O O O Si O Si O O Si O O O Si O O O O O Si Si O O Si O O O O O Si Si O O O O O O Si Si O Si O O O Si Si O O Si O O Si O O Hf Hf O O O O O O O O O Hf Hf O Hf O Hf Hf Hf Hf O O Hf O Hf O O O O O O O O Hf Hf O Hf Hf Hf O O O Hf O O O O O O Hf O Hf O O O O O O Hf Hf O O O Hf O O O O Hf Hf Ge Sr O O O O Ge O O Sr", "tags": "1011000011011110101110010000111011011111000100010111010000001110010100101121121211222112121112222122121112122222112222212112111112122121111222121111111111", "positions_angstrom": [[4.403, 8.778, 9.624], [8.443, 6.073, 7.87], [6.338, 6.191, 12.254], [5.428, 9.536, 11.934], [9.724, 2.888, 8.352], [2.887, 0.908, 8.056], [4.263, 3.494, 7.024], [10.034, 6.24, 5.86], [0.828, 9.139, 10.17], [0.0, 0.615, 11.648], [4.219, 4.968, 6.357], [9.53, 6.491, 10.555], [3.354, 1.797, 9.329], [5.262, 6.238, 10.017], [0.948, 6.914, 12.387], [7.697, 0.242, 5.882], [1.827, 3.702, 12.711], [8.454, 5.959, 6.237], [5.444, 3.914, 11.432], [2.418, 6.534, 11.918], [5.131, 6.516, 13.294], [3.634, 6.554, 8.219], [2.22, 6.694, 6.055], [0.553, 3.126, 11.881], [1.938, 1.7, 6.97], [7.77, 4.581, 5.647], [6.352, 8.117, 6.141], [4.83, 7.526, 5.997], [7.54, 4.933, 10.091], [5.198, 9.965, 10.385], [9.09, 6.248, 13.344], [3.028, 2.708, 6.268], [8.908, 8.83, 9.056], [8.906, 5.525, 9.38], [8.655, 2.882, 7.164], [9.697, 1.997, 9.728], [3.685, 7.085, 12.784], [2.482, 4.934, 11.906], [1.986, 1.918, 10.218], [0.445, 1.925, 10.797], [7.491, 9.409, 8.524], [9.236, 10.458, 5.438], [0.541, 7.594, 7.955], [0.465, 9.565, 11.705], [6.641, 9.567, 5.409], [3.904, 3.24, 8.616], [10.012, 4.357, 8.986], [6.687, 10.005, 9.778], [6.643, 8.289, 7.724], [4.04, 7.2, 9.604], [6.186, 5.278, 10.917], [1.659, 9.54, 12.786], [7.672, 0.173, 7.516], [9.682, 8.66, 12.221], [0.144, 10.117, 7.723], [0.609, 8.67, 5.554], [5.844, 3.1, 6.853], [0.024, 8.908, 8.803], [0.727, 7.261, 6.355], [7.322, 1.73, 5.329], [9.819, 6.959, 12.153], [1.33, 4.002, 14.212], [2.68, 7.062, 10.441], [1.306, 0.767, 5.798], [0.179, 10.134, 6.092], [5.65, 9.353, 13.521], [0.671, 2.4, 7.771], [5.738, 7.814, 14.068], [3.73, 6.478, 6.621], [7.495, 7.1, 5.595], [4.453, 0.911, 10.164], [7.357, 3.101, 6.236], [7.022, 1.21, 16.618], [2.226, 4.243, 16.857], [7.441, 7.149, 22.243], [1.087, 3.713, 18.498], [2.192, 9.024, 18.708], [8.589, 1.899, 22.67], [9.511, 8.026, 16.098], [8.915, 3.65, 20.858], [8.023, 6.697, 17.888], [10.179, 8.581, 18.868], [3.338, 5.396, 22.668], [0.941, 3.646, 20.665], [0.902, 8.898, 22.623], [0.885, 0.209, 18.36], [1.626, 2.665, 15.695], [8.59, 8.897, 22.671], [6.207, 3.499, 18.468], [6.19, 3.651, 20.658], [3.577, 8.796, 17.277], [5.437, 1.089, 15.306], [1.31, 7.001, 18.653], [7.441, 3.649, 22.244], [3.344, 8.903, 22.667], [6.148, 8.9, 22.612], [4.78, 8.901, 21.137], [10.372, 3.293, 16.784], [10.032, 8.9, 21.148], [3.344, 1.9, 22.666], [7.791, 3.837, 17.311], [3.66, 3.649, 20.85], [7.533, 1.809, 19.008], [4.361, 10.07, 14.208], [2.443, 7.008, 17.011], [3.665, 7.15, 20.858], [4.77, 5.083, 14.006], [4.78, 1.901, 21.137], [7.444, 0.148, 22.244], [0.9, 1.901, 22.625], [10.032, 1.9, 21.15], [2.194, 3.648, 22.247], [6.159, 0.308, 18.467], [2.552, 5.366, 19.04], [8.913, 7.152, 20.852], [6.144, 5.4, 22.615], [2.194, 7.149, 22.248], [6.191, 7.148, 20.656], [0.943, 7.152, 20.664], [5.325, 5.42, 18.976], [3.664, 0.152, 20.85], [9.824, 0.272, 17.119], [4.944, 3.804, 16.979], [2.199, 0.149, 22.249], [4.848, 10.364, 16.914], [6.252, 7.29, 18.557], [1.895, 1.766, 17.744], [10.266, 1.983, 19.067], [4.979, 1.88, 19.018], [0.896, 5.404, 22.616], [4.944, 7.164, 17.043], [8.586, 5.402, 22.667], [4.778, 5.399, 21.139], [3.805, 5.371, 17.405], [6.148, 1.902, 22.611], [4.993, 8.926, 19.02], [10.466, 5.447, 18.823], [8.788, 2.073, 17.495], [2.148, 9.608, 16.111], [8.917, 0.149, 20.858], [0.942, 0.148, 20.668], [6.192, 0.148, 20.658], [2.362, 0.006, 14.411], [10.028, 5.402, 21.143], [8.889, 8.262, 17.677], [9.235, 9.963, 14.68], [3.197, 2.764, 12.805], [5.773, 2.462, 13.912], [6.792, 10.252, 14.234], [3.354, 1.658, 15.276], [4.784, 3.552, 13.035], [7.44, 9.136, 18.202], [0.736, 1.13, 14.704], [9.185, 5.525, 15.664]]}, "structure_after_r2SCAN": {"cell_angstrom": [10.5, 10.5, 28.0], "elements": "O O O O Si O Si O O O O O Si O O Si Si Si O Si Si O O O Si O Si O O Si O O O Si O O O O O Si Si O O Si O O O O O Si Si O O O O O O Si Si O Si O O O Si Si O O Si O O Si O O Hf Hf O O O O O O O O O Hf Hf O Hf O Hf Hf Hf Hf O O Hf O Hf O O O O O O O O Hf Hf O Hf Hf Hf O O O Hf O O O O O O Hf O Hf O O O O O O Hf Hf O O O Hf O O O O Hf Hf Ge Sr O O O O Ge O O Sr", "tags": "1011000011011110101110010000111011011111000100010111010000001110010100101121121211222112121112222122121112122222112222212112111112122121111222121111111111", "positions_angstrom": [[4.39, 8.749, 9.672], [8.443, 6.073, 7.87], [6.326, 6.219, 12.231], [5.515, 9.516, 11.928], [9.724, 2.888, 8.352], [2.887, 0.908, 8.056], [4.263, 3.494, 7.024], [10.034, 6.24, 5.86], [0.854, 9.133, 10.138], [0.004, 0.609, 11.627], [4.219, 4.968, 6.357], [9.521, 6.478, 10.577], [3.357, 1.792, 9.332], [5.226, 6.195, 10.022], [0.93, 6.833, 12.421], [7.697, 0.242, 5.882], [1.877, 3.649, 12.72], [8.454, 5.959, 6.237], [5.5, 3.888, 11.44], [2.401, 6.496, 11.931], [5.114, 6.524, 13.272], [3.634, 6.554, 8.219], [2.22, 6.694, 6.055], [0.58, 3.108, 11.897], [1.938, 1.7, 6.97], [7.77, 4.581, 5.647], [6.352, 8.117, 6.141], [4.83, 7.526, 5.997], [7.535, 4.938, 10.078], [5.202, 9.948, 10.394], [9.038, 6.326, 13.39], [3.028, 2.708, 6.268], [8.908, 8.831, 9.066], [8.907, 5.525, 9.379], [8.655, 2.882, 7.164], [9.693, 2.007, 9.733], [3.663, 7.081, 12.784], [2.531, 4.898, 11.939], [1.985, 1.913, 10.211], [0.448, 1.929, 10.792], [7.491, 9.409, 8.524], [9.236, 10.458, 5.438], [0.541, 7.594, 7.955], [0.476, 9.566, 11.652], [6.641, 9.567, 5.409], [3.904, 3.24, 8.616], [10.012, 4.357, 8.986], [6.675, 10.011, 9.76], [6.643, 8.289, 7.724], [4.015, 7.174, 9.62], [6.189, 5.271, 10.913], [1.742, 9.527, 12.63], [7.672, 0.173, 7.516], [9.724, 8.654, 12.207], [0.144, 10.117, 7.723], [0.609, 8.67, 5.554], [5.844, 3.1, 6.853], [0.024, 8.908, 8.803], [0.727, 7.261, 6.355], [7.322, 1.73, 5.329], [9.81, 6.951, 12.173], [1.414, 3.907, 14.232], [2.65, 7.013, 10.447], [1.306, 0.767, 5.798], [0.179, 10.134, 6.092], [5.669, 9.36, 13.524], [0.671, 2.4, 7.771], [5.701, 7.818, 14.076], [3.73, 6.478, 6.621], [7.495, 7.1, 5.595], [4.438, 0.886, 10.176], [7.357, 3.101, 6.236], [6.78, 1.279, 16.683], [2.026, 4.192, 16.942], [7.164, 7.225, 22.273], [0.789, 3.792, 18.499], [1.873, 9.125, 18.548], [8.312, 1.975, 22.701], [9.412, 8.013, 16.262], [8.638, 3.727, 20.888], [7.731, 6.786, 17.932], [9.882, 8.691, 18.973], [3.062, 5.472, 22.699], [0.664, 3.722, 20.695], [0.625, 8.975, 22.654], [0.563, 0.276, 18.476], [1.505, 2.586, 15.745], [8.313, 8.973, 22.701], [5.961, 3.57, 18.503], [5.912, 3.727, 20.688], [3.329, 8.816, 17.185], [5.324, 1.087, 15.292], [1.023, 7.07, 18.654], [7.164, 3.725, 22.275], [3.068, 8.979, 22.698], [5.871, 8.977, 22.642], [4.504, 8.977, 21.168], [10.149, 3.305, 16.764], [9.755, 8.976, 21.179], [3.067, 1.976, 22.697], [7.575, 3.912, 17.381], [3.383, 3.725, 20.88], [7.276, 1.869, 19.038], [4.356, 10.144, 14.083], [2.174, 7.004, 17.042], [3.388, 7.226, 20.888], [4.787, 5.08, 13.973], [4.503, 1.977, 21.168], [7.167, 0.224, 22.274], [0.623, 1.977, 22.656], [9.755, 1.976, 21.18], [1.917, 3.724, 22.278], [5.874, 0.374, 18.49], [2.251, 5.456, 19.087], [8.636, 7.228, 20.883], [5.867, 5.476, 22.645], [1.917, 7.225, 22.279], [5.914, 7.224, 20.686], [0.666, 7.228, 20.694], [5.034, 5.497, 19.024], [3.387, 0.228, 20.881], [9.568, 0.306, 17.155], [4.744, 3.913, 17.003], [1.922, 0.225, 22.28], [4.639, 10.37, 16.891], [5.956, 7.372, 18.59], [1.646, 1.705, 17.747], [9.997, 2.081, 19.094], [4.712, 1.955, 19.038], [0.619, 5.48, 22.646], [4.694, 7.206, 17.047], [8.309, 5.478, 22.698], [4.501, 5.475, 21.17], [3.538, 5.422, 17.463], [5.871, 1.978, 22.642], [4.714, 8.995, 19.046], [10.181, 5.514, 18.796], [8.531, 2.129, 17.512], [2.163, 9.351, 15.705], [8.64, 0.225, 20.888], [0.666, 0.224, 20.699], [5.915, 0.225, 20.688], [2.349, 0.039, 14.235], [9.751, 5.479, 21.174], [8.624, 8.337, 17.753], [9.262, 9.87, 14.699], [3.243, 2.7, 12.746], [5.764, 2.486, 13.958], [6.785, 10.228, 14.31], [3.256, 1.66, 15.275], [4.797, 3.547, 13.022], [7.168, 9.21, 18.25], [0.679, 1.06, 14.688], [8.878, 5.55, 15.742]]}, "run_times": ["melt and quench of 2 cells with the learned potential PET-MAD, 64 runs (154 atoms): 1,842 to 5,367 s each on 4 vCPUs (AMD EPYC, Intel Xeon).", "r²SCAN relaxation, 128 runs (154 atoms): 109 to 813 s each on 16 vCPUs (AMD EPYC, Intel Xeon).", "HSE06 single point, 4 runs (154 atoms): 447 to 645 s each on 16 vCPUs (AMD EPYC)."]}